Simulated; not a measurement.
{"formula": "Li3BN2", "space_group": "I4_1/amd", "property": "effective masses", "method": {"name": "r²SCAN without spin–orbit coupling or phonons, as the bare bands' conductivity masses, averaged over each edge's carriers at 300 K", "program": "The DFT code and BoltzTraP2 26.3.1", "known_error": "In our tests against HSE06 with spin–orbit coupling, r²SCAN's mean masses were 8% off for the electrons of 12 semiconductors and 13% off for the holes of nine, which were mostly too light."}, "notes": ["A carrier's mass is the harmonic mean over directions.", "The distance to the next band is the least at one k-point, among the states within 0.1 eV of the edge.", "Values are capped at 50 mₑ. A heavier mass is only rough, and the interpolation's noise can make it far too light.", "The remaining notes are on the crystal's structure and ground state.", "The gap in r²SCAN is typically 20 to 30% too narrow, by our tests."], "structure": {"origin_choice": 2, "cell": {"a": 6.57, "c": 10.261}, "sites": [["Li", "8e", 0, 0.25, 0.0001], ["Li", "16g", 0.2752, 0.5252, 0.875], ["B", "8e", 0, 0.25, 0.2278], ["N", "16h", 0, 0.0464, 0.2233]], "relaxed_in": "r²SCAN", "starting_structure": "a calculated one from the Materials Project"}, "values": {"electron_mass_mₑ": 0.87, "electron_masses_by_direction_mₑ": {"in the ab plane": 1.1, "along c": 0.64}, "electron_density_of_states_mass_mₑ": 1.5, "effective_density_of_conduction_states_at_300_K_per_cm3": 4.6e+19, "conduction_bottom_at": "Γ", "distance_to_the_next_conduction_band_eV": 0.0, "hole_mass_mₑ": 2.4, "hole_masses_by_direction_mₑ": {"in the ab plane": 1.6, "along c": "over 50"}, "hole_density_of_states_mass_mₑ": 12, "effective_density_of_valence_states_at_300_K_per_cm3": 9.9e+20, "valence_top_at": "Γ", "distance_to_the_next_valence_band_eV": 0.0}, "ground_state": {"method": "r²SCAN", "program": "dft", "energy_above_hull_meV_per_atom": 0, "magnetic_order": "none"}, "notes_on_the_results": {"notes": ["Two bands meet at the conduction bottom, to within 5 meV.", "Holes, whose edge lies at Γ: 1.57 mₑ in the ab plane and over 330 along c, with a harmonic mean of 2.36. Their density-of-states mass, with all bands and valleys, is 11.6 mₑ. Two bands meet at the edge, to within 5 meV."]}, "run_times": {"this_property": ["r²SCAN single point with band energies, 2 runs (24 atoms, 75 k-points): 7 s (bands at 1 k-point) and 13 s (bands at 30 k-points) on 4 vCPUs (AMD EPYC).", "r²SCAN single point with band energies, 5 runs (24 atoms, 75 k-points): from 9 s (bands at 254 k-points) to 21 s (bands at 320 k-points) on 16 vCPUs (AMD EPYC), summing to 61 s.", "BoltzTraP2, band interpolation and Boltzmann transport (24 atoms, 7 bands, 679 irreducible k-points): 16 s on 4 vCPUs (AMD EPYC).", "Together these used 19 vCPU-minutes."]}}